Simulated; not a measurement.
{"formula": "Ba2PrRuO6", "space_group": "Fm-3m", "property": "effective masses", "method": {"name": "r²SCAN without spin–orbit coupling or phonons, as the bare bands' conductivity masses, averaged over each edge's carriers at 300 K", "program": "Our DFT code and BoltzTraP2 26.3.1", "known_error": "We have no test on magnets, whose masses depend strongly on the functional."}, "notes": ["The distance to the next band is the least at one k-point, among the states within 0.1 eV of the edge.", "The masses are averaged over magnetic domains.", "Real 4f levels, which are left out, can lie within the gap, and then take the place of a band edge.", "The moments are held in their order, which a real crystal may have lost at 300 K. Another order, even of nearly the same energy, can halve or double a heavy mass.", "The remaining notes are on the crystal's structure and ground state.", "Pr is calculated as trivalent, with its 4f electrons held in the core, so their moment and levels are left out. Its PAW file is pslibrary's, regenerated with an added f projector that was set by agreement with VASP.", "Pr's filled 4f level can really lie above the anions' bands, and narrow the gap greatly.", "r²SCAN can choose the wrong magnetic order, or give one to a crystal that really has none."], "caution": "Some of these results are doubtful; see the notes after them.", "values": {"electron_mass_mₑ": 0.82, "electron_density_of_states_mass_mₑ": 1.5, "effective_density_of_conduction_states_at_300_K_per_cm3": 4.4e+19, "distance_to_the_next_conduction_band_of_its_spin_eV": 0.5, "hole_mass_mₑ": 2.7, "hole_density_of_states_mass_mₑ": 3.5, "effective_density_of_valence_states_at_300_K_per_cm3": 1.6e+20, "distance_to_the_next_valence_band_of_its_spin_eV": 0.24}, "structure": {"cell": {"a": 8.554}, "sites": [["Ba", "8c", 0.25, 0.25, 0.25], ["Pr", "4a", 0, 0, 0], ["Ru", "4b", 0.5, 0.5, 0.5], ["O", "24e", 0.2719, 0, 0]], "relaxed_in": "r²SCAN", "starting_structure": "a calculated one from the Materials Project"}, "ground_state": {"method": "r²SCAN", "program": "our DFT code", "energy_above_hull_meV_per_atom": 0, "magnetic_order_without_4f_moments": "antiferromagnetic"}, "notes_on_the_results": {"notes": ["The gap of these bands, 1.00 eV, is well under HSE06's, 2.26, so their edges may be other states than the real ones, or have other shapes.", "The magnetic cell is twice as large as the crystal's primitive cell. That folds the bands, so the next band can be the same one, brought from another wavevector.", "The remaining notes are on the crystal's structure and ground state.", "Without a U, the gap in r²SCAN of a compound with moments on an open d shell can be several times too narrow.", "The ground state leaves out spin–orbit coupling, which is strong on Ru, and can change or remove the moments, and with them the order and any gap."]}, "run_times": {"this_property": ["Our DFT code, r²SCAN single point with band energies, 5 runs (20 atoms, 108 k-points, spin-polarised): from 17 s (bands at 30 k-points) to 54 s (bands at 320 k-points) on 16 vCPUs (AMD EPYC), summing to 3.1 min.", "BoltzTraP2, band interpolation and Boltzmann transport (20 atoms, 8 bands, 320 irreducible k-points): 6 s on 4 vCPUs (Intel Xeon).", "Together these used 50 vCPU-minutes."]}}